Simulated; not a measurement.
{"formula": "Ba2NbO(PO4)2F", "space_group": "P2_1", "property": "electronic permittivity and Born charges", "method": {"name": "HSE06 perturbation theory, with the ions held, on the structure from r²SCAN", "program": "dft", "known_error": "In our tests of HSE06 on 19 crystals without moments, the electronic permittivity was typically 2% from the measured one, and at worst 35% too low."}, "notes": ["The indices and the reflectance, at normal incidence, hold well below the gap and above the vibrations, and the polarisability is by Clausius and Mossotti's relation. A single permittivity is a mean over directions, and the single index and the reflectance follow from the mean electronic permittivity. The principal indices are listed lowest first, and the birefringence is their spread.", "Tensors have x along a and y in the plane of a and b, and a Born tensor is that of the atom at its site's listed position, with a row for each direction of the field. An element's sites are numbered in the structure's order.", "The structure's stability wasn't tested in HSE06.", "The remaining notes are on the crystal's structure and ground state.", "In a wide-gap oxide of Ti, V, Nb, Ta, Mo or W, the gap in r²SCAN is typically 0 to 15% below the measured edge of absorption, by our tests."], "values": {"electronic_permittivity": 2.82, "refractive_index": 1.68, "principal_refractive_indices": [1.666, 1.683, 1.69], "birefringence": 0.024, "reflectance_below_the_gap": 0.064, "electronic_polarisability_Å3_per_formula_unit": 20.8, "electronic_permittivity_tensor": [[2.78, 0, 0.02], [0, 2.83, 0], [0.02, 0, 2.85]], "born_charges_e": [{"site": "Ba1", "mean": 2.72, "tensor": [[2.85, 0.09, 0.05], [-0.02, 2.74, 0.01], [-0.09, 0.12, 2.57]]}, {"site": "Ba2", "mean": 2.71, "tensor": [[2.85, 0.01, -0.13], [-0.05, 2.67, -0.03], [-0.05, -0.14, 2.61]]}, {"site": "Nb", "mean": 5.44, "tensor": [[4.41, -0.64, 0.47], [0, 5.74, -0.64], [-0.24, 0.96, 6.17]]}, {"site": "P1", "mean": 3.78, "tensor": [[3.73, 0.01, 0.13], [-0.46, 3.76, 0.82], [0.53, 0.54, 3.86]]}, {"site": "P2", "mean": 3.83, "tensor": [[3.75, 0.22, -0.25], [0.24, 3.78, -0.81], [0.5, -0.54, 3.95]]}, {"site": "O1", "mean": -1.68, "tensor": [[-1.89, -0.32, 0.26], [-0.16, -1.92, 0.3], [0.06, 0.28, -1.25]]}, {"site": "O2", "mean": -1.72, "tensor": [[-1.91, 0.33, 0.25], [0.23, -1.98, -0.31], [0.08, -0.33, -1.26]]}, {"site": "O3", "mean": -1.76, "tensor": [[-1.68, 0.29, -0.22], [0.4, -1.93, 0.31], [-0.3, 0.36, -1.68]]}, {"site": "O4", "mean": -1.76, "tensor": [[-1.68, -0.36, -0.17], [-0.36, -1.91, -0.31], [-0.29, -0.36, -1.7]]}, {"site": "O5", "mean": -1.65, "tensor": [[-2.29, -0.58, 0.11], [-0.64, -1.3, -0.05], [0.17, -0.11, -1.36]]}, {"site": "O6", "mean": -2.11, "tensor": [[-1.67, -1.03, 0.64], [-1.02, -2.72, 0.98], [0.78, 1.26, -1.96]]}, {"site": "O7", "mean": -2.08, "tensor": [[-1.46, 0.58, 0.37], [0.76, -2.89, -1.02], [0.57, -1.21, -1.89]]}, {"site": "O8", "mean": -2.19, "tensor": [[-1.77, -0.4, -1.07], [-0.5, -1.43, -1.06], [-1.15, -0.73, -3.38]]}, {"site": "O9", "mean": -2.15, "tensor": [[-1.59, 0.26, -0.55], [0.41, -1.48, 1.2], [-0.74, 0.86, -3.4]]}, {"site": "F", "mean": -1.35, "tensor": [[-1.65, 0.38, 0.09], [0.49, -1.12, 0.09], [0.15, 0.13, -1.28]]}]}, "structure": {"cell": {"a": 7.099, "b": 7.197, "c": 9.028, "beta": 90.75}, "sites": [["Ba", "2a", 0.1694, 0, 0.0663], ["Ba", "2a", 0.1725, 0.2166, 0.5733], ["Nb", "2a", 0.4757, 0.3561, 0.2517], ["P", "2a", 0.3025, 0.7186, 0.4269], ["P", "2a", 0.3052, 0.5054, 0.9273], ["O", "2a", 0.1778, 0.5785, 0.5026], ["O", "2a", 0.1783, 0.642, 0.0049], ["O", "2a", 0.1885, 0.8758, 0.359], ["O", "2a", 0.1927, 0.3457, 0.8616], ["O", "2a", 0.2401, 0.2838, 0.2681], ["O", "2a", 0.4302, 0.6032, 0.8093], ["O", "2a", 0.4334, 0.6238, 0.3103], ["O", "2a", 0.4526, 0.8018, 0.5382], ["O", "2a", 0.4598, 0.4262, 0.0373], ["F", "2a", 0.2422, 0.9468, 0.7714]], "relaxed_in": "r²SCAN", "starting_structure": "a calculated one from the Materials Project"}, "ground_state": {"method": "r²SCAN", "program": "dft", "energy_above_hull_meV_per_atom": 0, "magnetic_order": "none"}, "run_times": {"this_property": ["HSE06 single point (30 atoms, 8 k-points): 28 s on 16 vCPUs (Intel Xeon).", "HSE06 DFPT permittivity and Born charges with their ground state (30 atoms, 8 k-points, further k-points of its own for the field's response): 3.9 min on 16 vCPUs (Intel Xeon).", "Together these used 70 vCPU-minutes."]}}